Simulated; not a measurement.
{"formula": "NaBa3PdO6", "space_group": "R-3c", "property": "relaxed structure and formation energy", "method": {"name": "r²SCAN", "program": "dft", "known_error": "On oxides and halides in our tests, it missed measured formation enthalpies by 0.07 eV per atom and volumes by 1% on average. Its competing phases and elements may have used any of our builds. Put on one zero, their energies agreed within 0.13 meV per atom in nine of ten, but about one magnetic run in fifty ended in another state."}, "notes": ["A learned potential took the relaxation's first steps, and DFT finished it. No distortion of lower symmetry was looked for, except any that an order of spins or orbitals brings, so the crystal may be unstable against one.", "The hull is built from a list of measured and predicted phases of these elements, in the same method. Most of those were relaxed by a learned potential and then loosely by DFT, which in a few left the potential's cell as it was.", "In our tests the cohesive energies of 22 transition metals missed by 0.4 eV per atom on average, and a compound carries its elements' errors in proportion.", "The states at the Fermi level are averaged over about 0.1 eV.", "The formation energy is relative to bcc Na, bcc Ba, fcc Pd (ferromagnetic in r²SCAN, unlike the real metal; the moments lower that metal by about 10 meV per Pd atom) and O₂ molecules.", "Our list of phases has no other structure of this formula, so none was compared.", "Without a U, r²SCAN can turn an insulating oxide or halide with moments into a metal.", "r²SCAN can give a metal moments that are too large, or that the real one lacks, and can choose the wrong order."], "caution": "Some of these results are doubtful; see the notes after them.", "structure": {"cell": {"a": 10.096, "c": 11.913}, "sites": [["Na", "6a", 0, 0, 0.25], ["Ba", "18e", 0.3592, 0, 0.25], ["Pd", "6b", 0, 0, 0], ["O", "36f", 0.018, 0.1695, 0.4001]], "relaxed_in": "r²SCAN", "before_relaxation": {"source": "a calculated one from the Open Quantum Materials Database", "space_group": "R-3c", "cell": {"a": 10.12, "c": 11.968}, "sites": [["Na", "6a", 0, 0, 0.25], ["Ba", "18e", 0.3593, 0, 0.25], ["Pd", "6b", 0, 0, 0], ["O", "36f", 0.0184, 0.1711, 0.3991]]}}, "values": {"formation_energy_eV_per_atom": -2.055, "energy_above_hull_meV_per_atom": 0, "cohesive_energy_eV_per_atom": 4.63, "band_gap_eV": 0.0, "states_at_fermi_level_per_eV_per_atom": 0.6, "unenhanced_sommerfeld_coefficient_mJ_per_K2_per_mol_of_atoms": 1.41, "density_g_per_cm3": 6.04, "volume_Å3_per_atom": 15.93, "magnetic_order": "ferromagnetic", "kind_of_order_is_decided_in_this_method": true, "net_moment_μB_per_formula_unit": 1.0, "dimensions_of_bonding": 3, "is_polar": false, "nearest_neighbours_Å": {"Pd–O": 2.02, "Na–O": 2.42, "Ba–O": 2.69}, "neighbours": {"Na": "6 O at 2.42 Å [distorted NaO₆ trigonal prism]", "Ba": "8 O at 2.69 to 2.86 Å", "Pd": "6 O at 2.02 Å [PdO₆ octahedron]", "O": "1 Pd at 2.02 Å, 1 Na at 2.42 Å and 4 Ba at 2.69 to 2.86 Å"}, "shortest_distances_of_other_pairs_Å": {"Na–Pd": 2.98, "Ba–Pd": 3.39, "Na–Ba": 3.63, "Ba–Ba": 3.8}, "lowest_mixture_of_other_formulas": [{"formula": "NaBa4Pd2O9", "space_group": "P321", "share_of_atoms": 0.727, "formation_energy_eV_per_atom": -1.957, "structure_is_by_analogy": true}, {"formula": "BaO", "space_group": "Fm-3m", "share_of_atoms": 0.136, "formation_energy_eV_per_atom": -2.759, "structure_is_from": "the Materials Project"}, {"formula": "BaO2", "space_group": "I4/mmm", "share_of_atoms": 0.068, "formation_energy_eV_per_atom": -2.087, "structure_is_from": "the Materials Project"}, {"formula": "Na2O", "space_group": "Fm-3m", "share_of_atoms": 0.068, "formation_energy_eV_per_atom": -1.356, "structure_is_from": "the Materials Project"}], "energy_above_that_mixture_meV_per_atom": -20}, "notes_on_the_results": {"notes": ["Through its 6 O, Na shares faces with 2 Pd, edges with 9 Ba, and corners with 6 Ba. Through its 8 O, Ba shares faces with 4 Ba and 2 Pd, edges with 3 Na and 4 Ba, and corners with 2 Na, 4 Ba and 2 Pd. Through its 6 O, Pd shares faces with 2 Na and 6 Ba, and corners with 6 Ba.", "The relaxed crystal is itself among the listed phases, one from OQMD.", "The Pd ions lie on a symmetry axis and, by a rough count from the net moment, may have their d level partly filled. Uniform strains that split it led to no clearly lower state, but no run started from a Jahn–Teller distortion that alternates from ion to ion. So r²SCAN could have missed a gap that needs such a distortion, or an order of the orbitals or charges.", "Its Fermi level lies about 0.2 eV below a gap of about 2.1 eV, with 2 holes between them for every 22 atoms."]}, "run_times": {"relaxation_and_ground_state": ["The learned potential PET-MAD, first guess at the structure, which DFT may not use (22 atoms): 13 s on 4 vCPUs (Intel Xeon).", "r²SCAN single point, 7 runs (22 atoms): from 18 s (32 k-points, spin-polarised) to 71 s (8×8×8 k-mesh, spin-polarised) on 4 vCPUs, summing to 4.0 min.", "r²SCAN single point, 11 runs (spin-polarised): from 8 s (22 atoms, 128 k-points, light settings) to 11 min (88 atoms, 128 k-points) on 16 vCPUs, summing to 20 min.", "r²SCAN relaxation (22 atoms, 112 k-points, spin-polarised, 4 steps): 40 s on 4 vCPUs (Intel Xeon 6975P-C).", "r²SCAN relaxation (44 atoms, 60 k-points, spin-polarised, 5 steps): 2.1 min on 16 vCPUs (Intel Xeon).", "r²SCAN single point with band energies (22 atoms, 8×8×8 k-mesh, bands at 100 k-points, spin-polarised): 4 s on one H100 GPU.", "r²SCAN single point with band energies (22 atoms, 8×8×8 k-mesh, bands at 3 k-points, spin-polarised): 58 s on 4 vCPUs (AMD EPYC 9R45).", "Together these used 6.3 vCPU-hours and 4 s of an H100."]}}